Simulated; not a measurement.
{"formula": "Bi6O8F", "space_group": "R-3", "property": "electric field gradients and quadrupole couplings", "method": {"name": "r²SCAN", "program": "dft", "known_error": "In our tests on 74 crystals, 83 quadrupole couplings of various elements lay typically 10% from the measured ones, and within 25% four times in five, though small ones can be far off."}, "notes": ["The gradients are for atoms at rest. Vzz is the tensor's principal value of largest size. A coupling is the size of eQVzz/h, for the isotope's tabulated quadrupole moment Q (Stone, IAEA, INDC(NDS)-0833, 2021, and for Bi arXiv:2503.19488). A site's number counts its element's sites in the structure's order. The gradients are calculated with harder PAW data than usual, which can change the gradients at elements other than Bi by about a tenth.", "Spin–orbit coupling is left out, which can move the gradients at and beside Bi. In our tests it moved some heavy elements' by next to nothing, and Bi's in Bi₂Se₃ by over half."], "values": {"sites": {"Bi": {"Vzz_1e21_V_per_m2": -28.7, "asymmetry": 0.22, "Vzz_axis": "at 43° to its shortest bond (to O)", "isotope": "209Bi", "quadrupole_coupling_size_MHz": 293, "highest_NQR_line_MHz": 48.6}, "O1": {"Vzz_1e21_V_per_m2": -2.94, "asymmetry": 0.0, "isotope": "17O", "quadrupole_coupling_size_MHz": 1.82, "highest_NQR_line_MHz": 0.546}, "O2": {"Vzz_1e21_V_per_m2": -4.14, "asymmetry": 0.3, "isotope": "17O", "quadrupole_coupling_size_MHz": 2.56, "highest_NQR_line_MHz": 0.756}, "F": {"Vzz_1e21_V_per_m2": 0.04, "asymmetry": 0.0}}}, "structure": {"cell": {"a": 6.967, "c": 18.243}, "sites": [["Bi", "18f", 0.004, 0.3037, 0.5809], ["O", "6c", 0, 0, 0.3698], ["O", "18f", -0.0019, 0.3157, 0.4582], ["F", "3a", 0, 0, 0]], "relaxed_in": "r²SCAN", "starting_structure": "a calculated one from the Alexandria database"}, "ground_state": {"method": "r²SCAN", "program": "dft", "energy_above_hull_meV_per_atom": 112, "magnetic_order": "none"}, "notes_on_the_results": {"notes": ["By Löwdin's projections, Bi's p orbital along the axis of Vzz holds 0.68 electrons, and the two across it 0.56 each on average. These counts move charge from anions to cations, so they compare only between sites with like neighbours, and to about 0.03 electron. In our tests an imbalance of under 0.2 electron followed the gradient poorly.", "At O1, O2 and F, a coarser mesh of k-points may change the gradient by up to a quarter, or by 0.04 × 10²¹ V/m² where it is small.", "The remaining notes are on the crystal's structure and ground state.", "The ground state's Fermi level lies about 0.6 eV above a gap of about 2.6 eV, with 1 electron between them for every 15 atoms.", "Spin–orbit coupling takes the ground state's density of states at the Fermi level from 0.24 to 0.36 per eV per atom."]}, "run_times": {"this_property": ["r²SCAN single point with electric field gradients, 2 runs (15 atoms, 800 eV cutoff): 30 s (7×7×7 k-mesh) and 59 s (9×9×9 k-mesh) on 16 vCPUs (Intel Xeon).", "r²SCAN single point (15 atoms, 7×7×7 k-mesh): 9 s on 16 vCPUs (AMD EPYC).", "Together these used 26 vCPU-minutes."]}}